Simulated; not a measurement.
{"formula": "Y2IrAg", "space_group": "P4/mmm", "property": "plasma frequency and Fermi velocity", "method": {"name": "r²SCAN", "program": "The DFT code and BoltzTraP2 26.3.1", "known_error": "In our tests on 28 metals, its plasma frequencies missed the measured ones by 13% in the median and were mostly too high, most of all in the magnets Fe and FeSn, at 1.7 and 2.6 times the measured."}, "notes": ["BoltzTraP2 interpolated the bands from 525 irreducible k-points. The sums over the Fermi surface are at 300 K, without spin–orbit coupling. The plasma frequency is Drude's, unscreened. All electrons are taken to have one mean free path λ, which isn't calculated. Correlations that make electrons heavier are left out."], "caution": "The crystal's structure or ground state is in some doubt; see the notes after the results.", "values": {"plasma_frequency_eV": 5.61, "rms_fermi_velocity_1e5_m_per_s": 6.67, "resistivity_times_mean_free_path_1e-16_ohm_m2": 10.9, "lowest_plasma_frequency_eV": 5.5, "highest_plasma_frequency_eV": 5.67, "resistivity_times_mean_free_path_along_best_axis_1e-16_ohm_m2": 10.6, "resistivity_times_mean_free_path_along_worst_axis_1e-16_ohm_m2": 11.6}, "structure": {"cell": {"a": 3.484, "c": 7.214}, "sites": [["Y", "2g", 0, 0, 0.2289], ["Ir", "1c", 0.5, 0.5, 0], ["Ag", "1d", 0.5, 0.5, 0.5]], "relaxed_in": "r²SCAN", "starting_structure": "a calculated one from the Open Quantum Materials Database"}, "ground_state": {"method": "r²SCAN", "program": "dft", "energy_above_hull_meV_per_atom": 22, "magnetic_order": "none"}, "notes_on_the_results": {"notes": ["The plasma frequency is 5.67 eV in the ab plane and 5.50 along c, with a root mean square of 5.61. On their own k-mesh, these sums have 0.59 states per eV and atom at the Fermi level.", "The resistivity times λ is 10.6 × 10⁻¹⁶ Ω m² in the ab plane and 11.6 along c, with a harmonic mean of 10.9.", "The remaining notes are on the crystal's structure and ground state.", "Another structure of this formula, one from the Materials Project in space group Fm-3m, lies 7 meV per atom below the crystal."]}, "run_times": {"this_property": ["r²SCAN single point with band energies, 5 runs (4 atoms, 486 k-points): from 9 s (bands at 93 k-points) to 26 s (bands at 320 k-points) on 4 vCPUs (AMD EPYC), summing to 86 s.", "BoltzTraP2, band interpolation and Boltzmann transport, 3 runs (4 atoms, 4 bands): from 12 s (93 irreducible k-points) to 13 s (525 irreducible k-points) on 4 vCPUs (AMD EPYC), summing to 37 s.", "Together these used 8.2 vCPU-minutes."]}}